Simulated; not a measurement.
{"series": "Si on Sb in InSb", "what_changes": "the dopant's concentration, and with it the shape of its ordered array", "about": "These values are gathered from the members' own records, and the series may have further members that aren't given here. A pair of members is compared in the methods that have both. The methods disagree on it if two put it in opposite orders, each by more than any stated margin, and it's otherwise too close to tell if one is within that margin. Signs are counted likewise. A percentage is null where the mean size is within the margin. Agreement between methods doesn't show that they're right.", "quantities": [{"quantity": "free electrons for each dopant, with holes negative", "methods_and_checks": ["Plane-wave PAW calculations in VASP 6.6.1 (our patched build) of ordered supercells with the undoped lattice, on r²SCAN's structures (with rVV10 in a layered host), with no spin–orbit coupling. Our own script unfolds their bands onto the host's."], "members": [{"member": "1.56% of the Sb sites (2.3×10²⁰ cm⁻³)", "r²SCAN": -1.0, "TASK": -1.0, "LAK": -1.0}, {"member": "3.12% of the Sb sites (4.5×10²⁰ cm⁻³)", "HSE06": -1.0, "r²SCAN": -1.0, "TASK": -1.0, "LAK": -1.0}, {"member": "6.25% of the Sb sites (9.0×10²⁰ cm⁻³)", "HSE06": -1.0, "r²SCAN": -1.0, "TASK": -1.0, "LAK": -1.0}], "agreement": {"margin": 0.15, "all methods": {"on_each_member's_sign": {"agree": 3, "disagree": 0}, "on_each_pair's_order": {"agree": 0, "disagree": 0, "too_close_to_tell": 3}}, "TASK against r²SCAN": {"on_each_member's_sign": {"agree": 3, "disagree": 0}, "on_each_pair's_order": {"agree": 0, "disagree": 0, "too_close_to_tell": 3}, "mean_difference": 0.0, "mean_absolute_difference_as_percent_of_the_mean_size": 0.0, "mean_absolute_difference_in_changes_between_members_as_percent_of_their_mean_size": null}, "LAK against r²SCAN": {"on_each_member's_sign": {"agree": 3, "disagree": 0}, "on_each_pair's_order": {"agree": 0, "disagree": 0, "too_close_to_tell": 3}, "mean_difference": 0.0, "mean_absolute_difference_as_percent_of_the_mean_size": 0.0, "mean_absolute_difference_in_changes_between_members_as_percent_of_their_mean_size": null}, "HSE06 against r²SCAN": {"on_each_member's_sign": {"agree": 2, "disagree": 0}, "on_each_pair's_order": {"agree": 0, "disagree": 0, "too_close_to_tell": 1}, "mean_difference": 0.0, "mean_absolute_difference_as_percent_of_the_mean_size": 0.0, "mean_absolute_difference_in_changes_between_members_as_percent_of_their_mean_size": null}}}, {"quantity": "the change in the gap between the host's band edges, at the undoped lattice, in eV", "methods_and_checks": ["Plane-wave PAW calculations in VASP 6.6.1 (our patched build) of ordered supercells with the undoped lattice, on r²SCAN's structures (with rVV10 in a layered host), with no spin–orbit coupling. Our own script unfolds their bands onto the host's. None of these functionals has the carriers' dynamical screening, which narrows a real doped crystal's gap, and only the hybrid has part of their exchange. The gap's narrowing by carriers missed our check: for Si in β-Ga₂O₃ and Zn in GaAs, HSE06 gave only about 12% of that inferred from measurements, and the meta-GGAs about 5%. For 11 isovalent dopants in tetrahedral hosts and In₂O₃, HSE06's change of gap, with the lattice free, always had the measured sign, and a median error of 0.02 eV, or 18% (15 to 34% in the meta-GGAs). It missed our check on the differences between one host's dopants. The array's shape matters. For 147 dopants in two shapes of cell, scaled to one concentration, r²SCAN's change of gap differed by a median of 0.012 eV (28% of it), and for one in ten by over 0.04 eV, or more than its own size. The edges are the host's own, at Γ and at Γ, and each is the mean of any states that the dopant splits, at one k-point of the cell. Its own states, a split-off one or another valley may lie further into the gap."], "members": [{"member": "1.56% of the Sb sites (2.3×10²⁰ cm⁻³)", "r²SCAN": -0.002, "TASK": 0.002, "LAK": -0.003}, {"member": "3.12% of the Sb sites (4.5×10²⁰ cm⁻³)", "HSE06": -0.017, "r²SCAN": 0.001, "TASK": 0.01, "LAK": 0.0}, {"member": "6.25% of the Sb sites (9.0×10²⁰ cm⁻³)", "HSE06": -0.027, "r²SCAN": 0.003, "TASK": 0.02, "LAK": 0.0}], "agreement": {"margin": 0.01, "all methods": {"on_each_member's_sign": {"agree": 0, "disagree": 1, "too_close_to_tell": 2}, "on_each_pair's_order": {"agree": 0, "disagree": 0, "too_close_to_tell": 3}}, "TASK against r²SCAN": {"on_each_member's_sign": {"agree": 0, "disagree": 0, "too_close_to_tell": 3}, "on_each_pair's_order": {"agree": 0, "disagree": 0, "too_close_to_tell": 3}, "mean_difference": 0.01, "mean_absolute_difference_as_percent_of_the_mean_size": null, "mean_absolute_difference_in_changes_between_members_as_percent_of_their_mean_size": null}, "LAK against r²SCAN": {"on_each_member's_sign": {"agree": 0, "disagree": 0, "too_close_to_tell": 3}, "on_each_pair's_order": {"agree": 0, "disagree": 0, "too_close_to_tell": 3}, "mean_difference": -0.00167, "mean_absolute_difference_as_percent_of_the_mean_size": null, "mean_absolute_difference_in_changes_between_members_as_percent_of_their_mean_size": null}, "HSE06 against r²SCAN": {"on_each_member's_sign": {"agree": 0, "disagree": 0, "too_close_to_tell": 2}, "on_each_pair's_order": {"agree": 0, "disagree": 0, "too_close_to_tell": 1}, "mean_difference": -0.024, "mean_absolute_difference_as_percent_of_the_mean_size": null, "mean_absolute_difference_in_changes_between_members_as_percent_of_their_mean_size": null}}}, {"quantity": "the change in the gap once the lattice is free, in eV", "methods_and_checks": ["Plane-wave PAW calculations in VASP 6.6.1 (our patched build) of ordered supercells with the undoped lattice, on r²SCAN's structures (with rVV10 in a layered host), with no spin–orbit coupling. Our own script unfolds their bands onto the host's. None of these functionals has the carriers' dynamical screening, which narrows a real doped crystal's gap, and only the hybrid has part of their exchange. The gap's narrowing by carriers missed our check: for Si in β-Ga₂O₃ and Zn in GaAs, HSE06 gave only about 12% of that inferred from measurements, and the meta-GGAs about 5%. For 11 isovalent dopants in tetrahedral hosts and In₂O₃, HSE06's change of gap, with the lattice free, always had the measured sign, and a median error of 0.02 eV, or 18% (15 to 34% in the meta-GGAs). It missed our check on the differences between one host's dopants. The array's shape matters. For 147 dopants in two shapes of cell, scaled to one concentration, r²SCAN's change of gap differed by a median of 0.012 eV (28% of it), and for one in ten by over 0.04 eV, or more than its own size. The edges are the host's own, at Γ and at Γ, and each is the mean of any states that the dopant splits, at one k-point of the cell. Its own states, a split-off one or another valley may lie further into the gap. To that is added the undoped host's change of gap, in r²SCAN, under the strain that would free the doped cell."], "members": [{"member": "1.56% of the Sb sites (2.3×10²⁰ cm⁻³)", "r²SCAN": 0.024, "TASK": 0.027, "LAK": 0.023}, {"member": "3.12% of the Sb sites (4.5×10²⁰ cm⁻³)", "HSE06": 0.032, "r²SCAN": 0.051, "TASK": 0.059, "LAK": 0.049}, {"member": "6.25% of the Sb sites (9.0×10²⁰ cm⁻³)", "HSE06": 0.07, "r²SCAN": 0.101, "TASK": 0.118, "LAK": 0.098}], "agreement": {"margin": 0.01, "all methods": {"on_each_member's_sign": {"agree": 3, "disagree": 0}, "on_each_pair's_order": {"agree": 3, "disagree": 0}}, "TASK against r²SCAN": {"on_each_member's_sign": {"agree": 3, "disagree": 0}, "on_each_pair's_order": {"agree": 3, "disagree": 0}, "mean_difference": 0.00933, "mean_absolute_difference_as_percent_of_the_mean_size": 15.9, "mean_absolute_difference_in_changes_between_members_as_percent_of_their_mean_size": 18.2}, "LAK against r²SCAN": {"on_each_member's_sign": {"agree": 3, "disagree": 0}, "on_each_pair's_order": {"agree": 3, "disagree": 0}, "mean_difference": -0.002, "mean_absolute_difference_as_percent_of_the_mean_size": 3.4, "mean_absolute_difference_in_changes_between_members_as_percent_of_their_mean_size": 2.6}, "HSE06 against r²SCAN": {"on_each_member's_sign": {"agree": 2, "disagree": 0}, "on_each_pair's_order": {"agree": 1, "disagree": 0}, "mean_difference": -0.025, "mean_absolute_difference_as_percent_of_the_mean_size": 32.9, "mean_absolute_difference_in_changes_between_members_as_percent_of_their_mean_size": 24.0}}}, {"quantity": "the Fermi level's depth into the valence band, in eV", "methods_and_checks": ["Plane-wave PAW calculations in VASP 6.6.1 (our patched build) of ordered supercells with the undoped lattice, on r²SCAN's structures (with rVV10 in a layered host), with no spin–orbit coupling. Our own script unfolds their bands onto the host's. The rise of the absorption edge, or of the Fermi level over the valence edge, missed our check: for 10 donors in oxides and GaN, HSE06's was always above the measured one, by a median of 0.24 eV, or 82%, and the meta-GGAs' by 0.23 to 0.29 eV. It had the right order in 39 of the 41 pairs of one lab's samples that differ by over 0.05 eV. Between two shapes of cell, for 120 donors and acceptors in r²SCAN, the dopant's effect on the Fermi level differed by a median of 0.006 eV (2% of its depth), and for one in ten by over 0.04 eV (9%). Its effect on the mass differed by under 4% of the mass for nine in ten."], "members": [{"member": "1.56% of the Sb sites (2.3×10²⁰ cm⁻³)", "r²SCAN": 0.126, "TASK": 0.133, "LAK": 0.125}, {"member": "3.12% of the Sb sites (4.5×10²⁰ cm⁻³)", "HSE06": 0.203, "r²SCAN": 0.197, "TASK": 0.208, "LAK": 0.196}, {"member": "6.25% of the Sb sites (9.0×10²⁰ cm⁻³)", "HSE06": 0.311, "r²SCAN": 0.3, "TASK": 0.318, "LAK": 0.298}], "agreement": {"margin": 0.03, "all methods": {"on_each_member's_sign": {"agree": 3, "disagree": 0}, "on_each_pair's_order": {"agree": 3, "disagree": 0}}, "TASK against r²SCAN": {"on_each_member's_sign": {"agree": 3, "disagree": 0}, "on_each_pair's_order": {"agree": 3, "disagree": 0}, "mean_difference": 0.012, "mean_absolute_difference_as_percent_of_the_mean_size": 5.8, "mean_absolute_difference_in_changes_between_members_as_percent_of_their_mean_size": 6.3}, "LAK against r²SCAN": {"on_each_member's_sign": {"agree": 3, "disagree": 0}, "on_each_pair's_order": {"agree": 3, "disagree": 0}, "mean_difference": -0.00133, "mean_absolute_difference_as_percent_of_the_mean_size": 0.6, "mean_absolute_difference_in_changes_between_members_as_percent_of_their_mean_size": 0.6}, "HSE06 against r²SCAN": {"on_each_member's_sign": {"agree": 2, "disagree": 0}, "on_each_pair's_order": {"agree": 1, "disagree": 0}, "mean_difference": 0.0085, "mean_absolute_difference_as_percent_of_the_mean_size": 3.4, "mean_absolute_difference_in_changes_between_members_as_percent_of_their_mean_size": 4.9}}}, {"quantity": "the holes' optical mass, in free electron masses", "methods_and_checks": ["Plane-wave PAW calculations in VASP 6.6.1 (our patched build) of ordered supercells with the undoped lattice, on r²SCAN's structures (with rVV10 in a layered host), with no spin–orbit coupling. Our own script unfolds their bands onto the host's. The masses missed our check against measured plasma energies: for 10 pairs of host and dopant, HSE06's median error was 32%, and the meta-GGAs' 19 to 34%. In HSE06, Mo in In₂O₃ got no mass, and counts as a miss. P in Ge was within 1%, Sn in In₂O₃ about 10% too light, C in GaAs 45% too heavy, and Nb in SrTiO₃ 65% too light. Two labs' masses for Al in ZnO themselves differ by a factor of 1.8. Between two shapes of cell, for 120 donors and acceptors in r²SCAN, the dopant's effect on the Fermi level differed by a median of 0.006 eV (2% of its depth), and for one in ten by over 0.04 eV (9%). Its effect on the mass differed by under 4% of the mass for nine in ten."], "members": [{"member": "1.56% of the Sb sites (2.3×10²⁰ cm⁻³)", "r²SCAN": 0.357, "TASK": 0.346, "LAK": 0.364}, {"member": "3.12% of the Sb sites (4.5×10²⁰ cm⁻³)", "HSE06": 0.363, "r²SCAN": 0.37, "TASK": 0.358, "LAK": 0.375}, {"member": "6.25% of the Sb sites (9.0×10²⁰ cm⁻³)", "HSE06": 0.387, "r²SCAN": 0.396, "TASK": 0.383, "LAK": 0.403}], "agreement": {"margin": 0.03, "all methods": {"on_each_member's_sign": {"agree": 3, "disagree": 0}, "on_each_pair's_order": {"agree": 1, "disagree": 0, "too_close_to_tell": 2}}, "TASK against r²SCAN": {"on_each_member's_sign": {"agree": 3, "disagree": 0}, "on_each_pair's_order": {"agree": 1, "disagree": 0, "too_close_to_tell": 2}, "mean_difference": -0.012, "mean_absolute_difference_as_percent_of_the_mean_size": 3.2, "mean_absolute_difference_in_changes_between_members_as_percent_of_their_mean_size": null}, "LAK against r²SCAN": {"on_each_member's_sign": {"agree": 3, "disagree": 0}, "on_each_pair's_order": {"agree": 1, "disagree": 0, "too_close_to_tell": 2}, "mean_difference": 0.00633, "mean_absolute_difference_as_percent_of_the_mean_size": 1.7, "mean_absolute_difference_in_changes_between_members_as_percent_of_their_mean_size": null}, "HSE06 against r²SCAN": {"on_each_member's_sign": {"agree": 2, "disagree": 0}, "on_each_pair's_order": {"agree": 0, "disagree": 0, "too_close_to_tell": 1}, "mean_difference": -0.008, "mean_absolute_difference_as_percent_of_the_mean_size": 2.1, "mean_absolute_difference_in_changes_between_members_as_percent_of_their_mean_size": null}}}, {"quantity": "the holes' optical mass over that of the undoped host's rigid bands with as many, less one, in %", "methods_and_checks": ["Plane-wave PAW calculations in VASP 6.6.1 (our patched build) of ordered supercells with the undoped lattice, on r²SCAN's structures (with rVV10 in a layered host), with no spin–orbit coupling. Our own script unfolds their bands onto the host's. Between two shapes of cell, for 120 donors and acceptors in r²SCAN, the dopant's effect on the Fermi level differed by a median of 0.006 eV (2% of its depth), and for one in ten by over 0.04 eV (9%). Its effect on the mass differed by under 4% of the mass for nine in ten."], "members": [{"member": "1.56% of the Sb sites (2.3×10²⁰ cm⁻³)", "r²SCAN": 1.0, "TASK": 1.0, "LAK": 1.0}, {"member": "3.12% of the Sb sites (4.5×10²⁰ cm⁻³)", "HSE06": 0.0, "r²SCAN": 1.0, "TASK": 1.0, "LAK": 1.0}, {"member": "6.25% of the Sb sites (9.0×10²⁰ cm⁻³)", "HSE06": 0.0, "r²SCAN": 0.0, "TASK": 0.0, "LAK": 1.0}], "agreement": {"margin": 8.0, "all methods": {"on_each_member's_sign": {"agree": 0, "disagree": 0, "too_close_to_tell": 3}, "on_each_pair's_order": {"agree": 0, "disagree": 0, "too_close_to_tell": 3}}, "TASK against r²SCAN": {"on_each_member's_sign": {"agree": 0, "disagree": 0, "too_close_to_tell": 3}, "on_each_pair's_order": {"agree": 0, "disagree": 0, "too_close_to_tell": 3}, "mean_difference": 0.0, "mean_absolute_difference_as_percent_of_the_mean_size": null, "mean_absolute_difference_in_changes_between_members_as_percent_of_their_mean_size": null}, "LAK against r²SCAN": {"on_each_member's_sign": {"agree": 0, "disagree": 0, "too_close_to_tell": 3}, "on_each_pair's_order": {"agree": 0, "disagree": 0, "too_close_to_tell": 3}, "mean_difference": 0.333, "mean_absolute_difference_as_percent_of_the_mean_size": null, "mean_absolute_difference_in_changes_between_members_as_percent_of_their_mean_size": null}, "HSE06 against r²SCAN": {"on_each_member's_sign": {"agree": 0, "disagree": 0, "too_close_to_tell": 2}, "on_each_pair's_order": {"agree": 0, "disagree": 0, "too_close_to_tell": 1}, "mean_difference": -0.5, "mean_absolute_difference_as_percent_of_the_mean_size": null, "mean_absolute_difference_in_changes_between_members_as_percent_of_their_mean_size": null}}}, {"quantity": "the rise of the vertical absorption edge with holes, at the undoped lattice, in eV", "methods_and_checks": ["Plane-wave PAW calculations in VASP 6.6.1 (our patched build) of ordered supercells with the undoped lattice, on r²SCAN's structures (with rVV10 in a layered host), with no spin–orbit coupling. Our own script unfolds their bands onto the host's. None of these functionals has the carriers' dynamical screening, which narrows a real doped crystal's gap, and only the hybrid has part of their exchange. The rise of the absorption edge, or of the Fermi level over the valence edge, missed our check: for 10 donors in oxides and GaN, HSE06's was always above the measured one, by a median of 0.24 eV, or 82%, and the meta-GGAs' by 0.23 to 0.29 eV. It had the right order in 39 of the 41 pairs of one lab's samples that differ by over 0.05 eV."], "members": [{"member": "1.56% of the Sb sites (2.3×10²⁰ cm⁻³)", "r²SCAN": 0.244, "TASK": 0.253, "LAK": 0.235}, {"member": "3.12% of the Sb sites (4.5×10²⁰ cm⁻³)", "HSE06": 0.368, "r²SCAN": 0.384, "TASK": 0.4, "LAK": 0.371}, {"member": "6.25% of the Sb sites (9.0×10²⁰ cm⁻³)", "HSE06": 0.558, "r²SCAN": 0.581, "TASK": 0.612, "LAK": 0.562}], "agreement": {"margin": 0.03, "all methods": {"on_each_member's_sign": {"agree": 3, "disagree": 0}, "on_each_pair's_order": {"agree": 3, "disagree": 0}}, "TASK against r²SCAN": {"on_each_member's_sign": {"agree": 3, "disagree": 0}, "on_each_pair's_order": {"agree": 3, "disagree": 0}, "mean_difference": 0.0187, "mean_absolute_difference_as_percent_of_the_mean_size": 4.6, "mean_absolute_difference_in_changes_between_members_as_percent_of_their_mean_size": 6.5}, "LAK against r²SCAN": {"on_each_member's_sign": {"agree": 3, "disagree": 0}, "on_each_pair's_order": {"agree": 3, "disagree": 0}, "mean_difference": -0.0137, "mean_absolute_difference_as_percent_of_the_mean_size": 3.4, "mean_absolute_difference_in_changes_between_members_as_percent_of_their_mean_size": 3.0}, "HSE06 against r²SCAN": {"on_each_member's_sign": {"agree": 2, "disagree": 0}, "on_each_pair's_order": {"agree": 1, "disagree": 0}, "mean_difference": -0.0195, "mean_absolute_difference_as_percent_of_the_mean_size": 4.0, "mean_absolute_difference_in_changes_between_members_as_percent_of_their_mean_size": 3.6}}}, {"quantity": "the lattice's mean linear strain over the dopants' density, in Å³", "methods_and_checks": ["r²SCAN in VASP 6.6.1 (our patched build): the stress of an ordered supercell, relaxed at the undoped lattice, over the host's stiffness. Against measured lattices, for 17 dopants in Si, Ge, diamond, GaAs, GaSb and two oxides, the median error in the strain over the dopants' density was 0.25 Å³, or 9%, with every sign right, which passed our check. In those oxides, Nb's in SrTiO₃ was 1% too large, and Sn's in In₂O₃ 37% too small. It has no layered host."], "members": [{"member": "1.56% of the Sb sites (2.3×10²⁰ cm⁻³)", "r²SCAN": -6.19}, {"member": "3.12% of the Sb sites (4.5×10²⁰ cm⁻³)", "r²SCAN": -5.96}, {"member": "6.25% of the Sb sites (9.0×10²⁰ cm⁻³)", "r²SCAN": -5.92}]}]}